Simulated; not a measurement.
{"formula": "Mn2Al3Si3O11(OH)3", "space_group": "P2_1/m", "property": "the elastic constants, and the bulk, shear and Young's moduli", "method": {"name": "small strains, starting from the crystal as relaxed in optB88-vdW", "program": "VASP 6.6.1", "run_in": "optB88-vdW", "as_run": ["VASP strained the relaxed crystal, in optB88-vdW."], "in_general": "The cell is strained slightly along each independent direction, its atoms are relaxed, and the elastic constants are read from the stresses, in the ground state's own method and magnetic order. The moduli are Hill's means for a dense polycrystal at 0 K. They say how a perfect crystal gives at first, and nothing of when it yields or breaks. Our DFT code, VASP or ABINIT gives the forces and stresses, and our own scripts fit the constants to them. Outside our DFT code they also relax the atoms, and they correct VASP's stress for its cutoff.", "caveats": ["This is ideal sursassite. The mineral also holds some Ca, Mg and Fe."]}, "notes": ["VASP strained the relaxed crystal, in optB88-vdW."], "structure": {"cell": {"a": 8.691, "b": 5.784, "c": 9.726, "beta": 109.1}, "sites": [["Mn", "2e", 0.2479, 0.25, 0.3278], ["Mn", "2e", 0.3341, 0.25, 0.6881], ["Al", "2a", 0, 0, 0], ["Al", "2b", 0.5, 0, 0], ["Al", "2c", 0, 0, 0.5], ["H", "2e", 0.0541, 0.25, 0.7338], ["H", "2e", 0.2091, 0.25, 0.9691], ["H", "2e", 0.4464, 0.25, 0.1768], ["Si", "2e", 0.6555, 0.25, 0.4876], ["Si", "2e", 0.7066, 0.25, 0.8052], ["Si", "2e", 0.807, 0.25, 0.1946], ["O", "2e", 0.0592, 0.25, 0.6317], ["O", "2e", 0.0886, 0.25, 0.9236], ["O", "2e", 0.4114, 0.25, 0.067], ["O", "2e", 0.4918, 0.25, 0.3499], ["O", "2e", 0.5718, 0.25, 0.8935], ["O", "2e", 0.5887, 0.25, 0.6315], ["O", "2e", 0.9115, 0.25, 0.0812], ["O", "2e", 0.9504, 0.25, 0.3605], ["O", "4f", 0.1849, 0.5153, 0.1694], ["O", "4f", 0.2288, 0.5128, 0.5005], ["O", "4f", 0.3091, 0.5214, 0.8315]], "relaxed_in": "optB88-vdW", "starting_structure": "a measured one from the Crystallography Open Database"}, "values": {"bulk_modulus_in_GPa": 137, "shear_modulus_in_GPa": 77, "Young's_modulus_in_GPa": 195}, "notes_on_the_results": {"notes": ["Elastic constants in GPa (atoms relaxed under strains of about 1%, x along a and y in the plane of a and b): C₁₁ = 219, C₁₂ = 89.1, C₁₃ = 83.5, C₂₂ = 282, C₂₃ = 65.3, C₃₃ = 269, C₄₄ = 58.5, C₅₅ = 78.2, C₆₆ = 86.7, C₁₅ = 22.0, C₂₅ = 15.9, C₃₅ = −1.8, C₄₆ = 15.8.", "A polycrystal, by Hill's mean: bulk modulus 137 GPa, shear modulus 77.3 GPa, Young's modulus 195 GPa, Poisson's ratio 0.26."]}, "run_times": {"this_calculation": ["The learned potential PET-OMat, finite-difference Hessian to precondition DFT's relaxation, 9 runs (50 atoms): 19 to 32 s each on 4 vCPUs (AMD EPYC), summing to 4.0 min.", "VASP, optB88-vdW relaxation in a fixed cell for the elastic constants, 9 runs (50 atoms, 50 k-points, spin-polarised): from 23 min (3 steps) to 55 min (4 steps) on 32 vCPUs, summing to 5.6 h.", "Together these used 179 vCPU-hours."]}}